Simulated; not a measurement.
{"what": "The least recoil energy that knocks Mo off a surface, as in sputtering and in the ion step of plasma atomic layer etching", "surface": "bare Mo(100), then modified (added S: 4 in the cell, or 5.1 per nm²)", "kick": "It's given to the Mo atom, along the outward normal.", "series": "Other records change the material, its ending, the modifier, its coverage, the kicked atoms or the angle.", "method": "Born–Oppenheimer molecular dynamics in plane-wave PAW DFT, with r²SCAN in VASP, a cutoff of 400 eV and no dipole correction. It has a shifted 2×2 mesh, Gaussian smearing of 0.2 eV, whose free energy it follows, and the PAW files Mo and S.", "search": "The kicked atoms are given one common velocity, and the rest start still, at 0 K. Velocity Verlet moves them on VASP's forces, with no thermostat and a time step that keeps each move under about 0.1 Å. As bonds stretch, the electrons are solved again from spin-polarised starts, and a lower state is taken. A trial near the threshold then goes back to about where that state became the lower. The energy that it still gains is added to the outward motion of the kicked atoms and their ligands. A trial ends once the leading atom has turned back, or has come clear, with whatever it carries, by 2.5 Å more than the covalent radii's sum and at least 4 Å, or by 0.8 Å less once it's over the whole slab and pulled by under 0.2 eV/Å. One that does neither in 1.6 ps or 700 steps, or that nears the slab's next image, counts as not leaving. One that is clear counts as leaving if it has energy to spare. That is its kinetic energy along the normal, less the binding that remains and the numerical drift of the total energy, of which a hot molecule, or one with atoms that weren't kicked, is charged only its rise's share. The binding comes from the slab and the fragment calculated apart, each neutral and as it stands. Kicks are tried until one that takes it off and one that doesn't lie within 6%. That assumes that a stronger kick never does less, which can fail where the atom runs into others or can take them with it. Where that seemed likely, a weaker kick was tried too.", "limits": "This is one site and one direction, and counts only the first flight. What leaves is taken to be neutral, and the electrons stay in their lowest state that was found. Their total spin is free to change, which a real flight may be too quick for, and would then cost more. There are no vibrations, which would spread the threshold, and no spin–orbit coupling, which would lower it for a heavy open-shell atom. It isn't the ion energy at which sputtering begins, since an ion passes on only part of its energy, and that has to be turned outwards.", "check_against_measurements": "Three thresholds in r²SCAN were checked against electron-beam damage. A threshold's largest part is the energy to free an atom, which was checked by 24 elements' cohesive energies, without zero-point or spin–orbit terms. In r²SCAN those are a mean of 0.36 eV (6%) off, and the differences between elements 0.51 eV (25%), of which 94% have the right sign. The three thresholds meet the marks that were set beforehand, but those differences miss theirs, of 20%, so a comparison between elemental solids is rough. Mo's own cohesive energy is 5.70 eV, 16.5% under the measured one (Kittel, 2005). Its bonds to other elements weren't checked.", "slab": "Mo₅₆S₄, over 79 Å². The slab was cut from the bulk crystal, with 7 atomic layers. The lowest 2 are held at the bulk's places. The modified layer is the lowest, in r²SCAN+rVV10 in our DFT code, of those that learned potentials proposed after 7,856 trial structures. A plasma leaves a layer that is less ordered, and often thicker. Its lattice is r²SCAN+rVV10's, from our DFT code. Its free atoms were relaxed in r²SCAN in VASP, to a largest force of 0.04 eV/Å.", "threshold_in_r²SCAN": {"eV": 7.38, "between_eV": [7.281, 7.681], "found": "where the spare energy vanishes, by interpolation", "the_Mo_leaves_just_above_it_as": "Mo", "ratio_to_the_frozen_removal_energy": 1.15}, "the_kicked_atoms": {"about": "In r²SCAN, before the kick. Bonds are judged by distance, up to 1.25 times the covalent radii's sum, but none is counted between a compound's cations, and only one for an H on a non-metal. Bader's charges scatter by about 0.1 e between like atoms.", "kicked_mass_Da": 96.0, "depth_of_the_Mo_under_the_highest_atom_Å": 1.06, "bonds_to_the_rest_Å": {"Mo–Mo": [2.67, 2.67, 2.71, 2.71, 3.09, 3.14, 3.14, 3.14, 3.14], "Mo–S": [2.46, 2.46]}, "Bader_charges_e": {"the_kicked_Mo": 0.32, "mean_of_the_atoms_that_hold_it": {"Mo": 0.2, "S": -0.97}}}, "frozen_removal_energy": {"about": "The energy to take the kicked atoms far away with every atom frozen, theirs and the slab's, as single points on the r²SCAN structure. The slab and the free atoms are each neutral, and each the lowest that a few starting spins led to. The other methods start from r²SCAN's electronic states, and only rVV10 has long-range dispersion. Nothing relaxes, so it's more than a desorption energy.", "eV": {"r²SCAN": 6.43, "r²SCAN+rVV10": 6.84, "PBEsol": 8.18, "RPBE": 6.24}, "the_methods": "agree that it costs energy", "spread_eV": 1.95, "spread_%_of_r²SCAN's": 30.2, "moments_in_r²SCAN_μB": {"free Mo": 6, "the slab that is left": 0.02}}, "trials_in_r²SCAN": [{"kick_eV": 7.281, "outcome": "Mo comes clear, but would fall back", "after_fs": 370, "steps_calculated": 99, "highest_rise_Å": 4.66, "kinetic_energy_along_the_normal_eV": 0.06, "binding_that_remains_eV": 0.1, "spare_eV": -0.07, "gained_by_changes_of_spin_state_eV": 0.03, "drift_of_the_total_energy_%_of_the_kick": 0.5}, {"kick_eV": 7.681, "outcome": "Mo leaves", "after_fs": 281, "steps_calculated": 79, "highest_rise_Å": 4.77, "kinetic_energy_along_the_normal_eV": 0.33, "binding_that_remains_eV": 0.14, "spare_eV": 0.21, "gained_by_changes_of_spin_state_eV": 0.04, "drift_of_the_total_energy_%_of_the_kick": -0.4}, {"kick_eV": 8.176, "outcome": "Mo leaves", "after_fs": 216, "steps_calculated": 65, "highest_rise_Å": 4.63, "kinetic_energy_along_the_normal_eV": 0.76, "binding_that_remains_eV": 0.1, "spare_eV": 0.64, "gained_by_changes_of_spin_state_eV": 0.03, "drift_of_the_total_energy_%_of_the_kick": 0.3}, {"kick_eV": 9.308, "outcome": "Mo leaves", "after_fs": 177, "steps_calculated": 55, "highest_rise_Å": 4.78, "kinetic_energy_along_the_normal_eV": 1.78, "binding_that_remains_eV": 0.09, "spare_eV": 1.69, "gained_by_changes_of_spin_state_eV": 0.01, "drift_of_the_total_energy_%_of_the_kick": 0.0}], "the_slowest_flight_that_left": {"about": "In r²SCAN, after the kick of 7.681 eV. The rise, the kinetic energy and the pull are along the normal, for the centre of mass of the kicked atoms with any ligands that hung on them, less any that have broken away. Their moment is that within the PAW spheres, which hold only part of it.", "columns": ["fs", "rise_Å", "kinetic_energy_eV", "the_cell's_potential_energy_eV", "pull_back_eV_per_Å", "moment_μB"], "rows": [[14.66, 0.56, 6.54, 1.12, 3.42, 0.0], [27.67, 1.0, 5.16, 2.33, 2.71, 2.29], [45.41, 1.54, 3.95, 3.37, 2.03, 3.27], [65.81, 2.07, 2.89, 4.49, 1.92, 3.78], [85.69, 2.51, 2.09, 5.15, 1.68, 3.96], [115.42, 3.05, 1.28, 5.83, 1.32, 4.14], [149.39, 3.53, 0.74, 6.43, 0.9, 4.39], [196.1, 4.03, 0.45, 6.4, 0.31, 4.53], [251.31, 4.52, 0.36, 6.57, 0.14, 4.56]], "hardest_pull_eV_per_Å": 3.66, "at_a_rise_of_Å": 0.65, "as_Mo_comes_clear": {"angle_from_the_normal_deg": 0, "kinetic_energy_of_its_sideways_motion_eV": 0.0, "kinetic_energy_of_the_slab_eV": 0.68, "largest_move_of_an_atom_of_the_slab_Å": 0.22}}, "least_energy_of_a_particle_that_could_give_the_kick": {"about": "By the kinematics of one elastic head-on collision, from the r²SCAN threshold. They hold only for one direct hit from behind the atom, as by an electron that has crossed a thin foil, and aren't thresholds for a plasma's ions.", "an_ion_eV": {"He": 48.0, "Ne": 12.9, "Ar": 8.89, "Kr": 7.42, "Xe": 7.57}, "an_electron_keV": 258.0}, "tests_of_the_method": {"The frozen removal energy in r²SCAN on a shifted 4×4 mesh": {"eV": 6.51, "difference_eV": 0.08, "difference_%": 1.2}, "The frozen removal energy in r²SCAN with harder or semicore PAW files at 600 eV": {"eV": 6.33, "difference_eV": -0.1, "difference_%": -1.6}}, "structure": {"about": "In Å, with atoms counted from 0.", "cell": [[8.893, 0.0, 0.0], [0.0, 8.893, 0.0], [0.0, 0.0, 24.4]], "symbols": ["Mo", "Mo", "Mo", "Mo", "Mo", "Mo", "Mo", "Mo", "Mo", "Mo", "Mo", "Mo", "Mo", "Mo", "Mo", "Mo", "Mo", "Mo", "Mo", "Mo", "Mo", "Mo", "Mo", "Mo", "Mo", "Mo", "Mo", "Mo", "Mo", "Mo", "Mo", "Mo", "Mo", "Mo", "Mo", "Mo", "S", "Mo", "Mo", "Mo", "Mo", "Mo", "Mo", "Mo", "Mo", "Mo", "Mo", "Mo", "Mo", "Mo", "Mo", "Mo", "Mo", "Mo", "Mo", "Mo", "Mo", "S", "S", "S"], "positions": [[0.0, 2.223, 2.0], [2.223, 4.446, 2.0], [0.0, 6.67, 2.0], [2.223, 0.0, 2.0], [4.446, 2.223, 2.0], [6.67, 4.446, 2.0], [4.446, 6.67, 2.0], [6.67, 0.0, 2.0], [0.0, 0.0, 3.572], [2.223, 2.223, 3.572], [0.0, 4.446, 3.572], [2.223, 6.67, 3.572], [4.446, 0.0, 3.572], [6.67, 2.223, 3.572], [4.446, 4.446, 3.572], [6.67, 6.67, 3.572], [0.0, 6.67, 5.103], [2.223, 0.0, 5.103], [0.0, 2.223, 5.103], [2.223, 4.446, 5.103], [0.0, 4.446, 6.725], [2.223, 6.67, 6.718], [0.0, 0.0, 6.725], [2.223, 2.223, 6.718], [0.0, 2.223, 8.251], [2.223, 4.446, 8.251], [0.0, 6.67, 8.251], [2.223, 0.0, 8.251], [0.0, 0.0, 9.798], [2.223, 2.223, 9.868], [0.0, 4.447, 9.798], [2.223, 6.67, 9.868], [0.0, 6.669, 11.345], [2.223, 0.0, 11.345], [0.0, 2.223, 11.345], [2.223, 4.446, 11.345], [0.0, 4.446, 12.408], [4.446, 6.67, 5.103], [6.669, 0.0, 5.103], [4.446, 2.223, 5.103], [6.669, 4.446, 5.103], [4.446, 4.446, 6.725], [6.67, 6.67, 6.718], [4.446, 0.0, 6.725], [6.67, 2.223, 6.718], [4.446, 2.223, 8.251], [6.669, 4.446, 8.251], [4.446, 6.67, 8.251], [6.669, 0.0, 8.251], [4.446, 0.0, 9.798], [6.669, 2.223, 9.868], [4.446, 4.446, 9.798], [6.669, 6.67, 9.868], [4.446, 6.67, 11.345], [6.669, 0.0, 11.345], [4.446, 2.223, 11.345], [6.669, 4.446, 11.345], [4.446, 4.446, 12.408], [8.893, 0.0, 12.408], [4.446, 8.893, 12.408]], "held_atoms": [0, 1, 2, 3, 4, 5, 6, 7, 8, 9, 10, 11, 12, 13, 14, 15], "kicked_atoms": [32], "direction_of_the_kick": [0, 0, 1], "moves_of_over_0.2_Å_by_the_end_of_the_trial_at_7.681_eV": {"Mo 32": [0.0, 0.0, 4.77], "S 36": [0.0, 0.2, -0.1], "S 58": [0.0, -0.2, -0.1]}}, "run_times": ["r²SCAN relaxation in VASP (60 atoms): 1,405 s on 32 vCPUs (Intel Xeon).", "single point in VASP (r²SCAN), 10 runs (59 to 60 atoms): 143 to 2,155 s each on 32 vCPUs (AMD EPYC, Intel Xeon).", "single points of a free atom or molecule in VASP, in several spin states (r²SCAN), 2 runs (1 atoms): 260 to 942 s each on 16 vCPUs (AMD EPYC).", "a leg of a r²SCAN trajectory in VASP, 13 runs (60 atoms): 2,977 to 9,235 s each on 32 vCPUs (AMD EPYC, Intel Xeon).", "single points in VASP (r²SCAN, r²SCAN+rVV10, PBEsol, RPBE), 2 runs (59 to 60 atoms): 277 to 412 s each on 32 vCPUs (AMD EPYC, Intel Xeon).", "single points of a free atom or molecule in VASP, in several spin states (r²SCAN, r²SCAN+rVV10, PBEsol, RPBE) (1 atoms): 277 s on 16 vCPUs (AMD EPYC).", "r²SCAN single point in VASP, with Bader's charges by critic2 (60 atoms): 173 s on 32 vCPUs (AMD EPYC)."]}